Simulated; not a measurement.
{"material": "amorphous SiO₂/largely crystalline HfO₂ with an oxide layer of 75% Ga and 25% Mo", "family": "dipole layers between amorphous silica and largely crystalline hafnia", "design": {"dopant": "Mo", "codopant": "Ga", "share": 75}, "added_cations_1e14_per_cm2": {"Ga": 5.44, "Mo": 1.81}, "method": "Learned potentials made this structure. NEP89 quenched the two films, and PET-MAD relaxed them, and then, with every mass set to 25 u, melted the middle of the stack at 5000 K, held it at 3200 K for 4.5 ps, cooled it to 1400 K in 9 ps and then to 100 K, and relaxed it. r²SCAN at 500 eV (PAW, Γ point, dipole correction) then relaxed it for up to 12 steps, towards 0.12 eV/Å. Atoms tagged 0 stayed where the potentials put them, and those tagged 2 moved as one body. The undoped stacks' and crystalline oxides' values were calculated beforehand in the DFT code, with the same PAW files. A threshold shift is the vacuum step of a blank, which is the same stack with a layer of HfO₂, less this stack's.", "check_against_measurements": "This method missed its check: for six elements, differences between mean shifts were 0.32 V off, where 0.25 was allowed and predicting no change gives 0.44. That supports a large change's direction, and not its size. The other quantities are unchecked. No measured shift was compared for Ga. No measured shift was compared for Mo.", "limits": "There is no silicon channel, gate metal or fixed charge, and the layer was put at the interface by hand. The potentials have no explicit long-range electrostatics. PET-MAD's energies favour large dipoles more than r²SCAN's do, so it probably exaggerates differences between layers. The slab's free faces can set its gap. The melt's height is fixed by an assumed volume for each oxide, which the added thickness mostly repeats.", "note": "This is one small glass. Its step scatters from glass to glass by 0.6 to 1.2 V, depending on the layer, so only the mean of many is a prediction. A state's shares are as the DFT code divides it among the atoms, and another division would give other shares.", "zero_of_the_shifts": "The blank only adds HfO₂ to HfO₂, which should shift nothing, yet its vacuum step lies 0.26 ± 0.05 V from that of the stack with no layer, for an unknown cause. So the zero of these shifts is unsure by about that much, and those from the blank were mostly more negative than the measured ones.", "threshold_shift_of_all_cells_V": {"mean": 0.204, "standard_error": 0.068, "cells": 126, "mean_from_the_stack_with_no_layer": 0.467}, "r2SCAN": {"vacuum_step_hafnia_less_silica_eV": -1.614, "slab_gap_eV": 3.41, "highest_filled_state_shares": {"O": 0.95, "Si": 0.0, "Hf": 0.04, "Ga": 0.0, "Mo": 0.01}, "lowest_empty_state_shares": {"O": 0.41, "Si": 0.0, "Hf": 0.03, "Ga": 0.05, "Mo": 0.51}, "threshold_shift_V": 0.729, "largest_force_left_eV_per_angstrom": 0.114, "dopants": {"Ga": {"effective_coordination_number": 3.93, "oxygen_bond_angstrom": 1.855, "share_of_its_oxygens_on_Si": 0.35, "share_of_its_oxygens_on_Hf": 0.35}, "Mo": {"effective_coordination_number": 4.19, "oxygen_bond_angstrom": 1.803, "share_of_its_oxygens_on_Si": 0.0, "share_of_its_oxygens_on_Hf": 0.6}}, "Si_O_Si_bridges": 45, "oxygens_on_one_Si": 6, "O_O_bonds": 0}, "structure_from_the_learned_potentials": {"cell_angstrom": [10.5, 10.5, 29.0], "elements": "O Si O O O O Si O O O Si O O Si O O Si Si Si O O Si O O O Si Si O Si O O O Si O O Si Si O O Si O Si O Si O O O O Si Si O O Si O O Si O O Si O O O O O O O Si O O O Si O O O Hf O O O O O Hf O O Hf O O Hf O O O Hf O O O Hf O O O Hf O Hf O O O O O O O O O O O Hf O O Hf Hf Hf O O Hf O O Hf Hf Hf Hf Hf Hf Hf O O O Hf Hf Hf O O O O O O Hf O O Ga O O O Mo O O O O O Ga O Ga Ga O Ga O Mo Ga O O O", "tags": "01001000101100110111010010110011010010011000100000010010000101110110111111221222111211221221211221211122211212222211212222212122211111112111121211111111111111111111111", "positions_angstrom": [[7.891, 5.193, 6.296], [9.276, 1.832, 10.325], [6.822, 0.282, 8.025], [1.609, 0.13, 7.976], [1.795, 1.506, 10.279], [0.536, 1.276, 5.854], [8.693, 3.921, 6.96], [8.406, 7.182, 7.997], [3.574, 8.749, 12.028], [0.491, 7.145, 7.889], [8.922, 4.663, 10.067], [7.762, 1.892, 9.818], [2.058, 3.404, 5.346], [9.74, 7.282, 8.935], [9.753, 6.075, 10.057], [7.28, 9.238, 9.917], [4.563, 2.6, 8.234], [2.551, 7.638, 11.448], [3.438, 4.824, 11.386], [7.409, 4.907, 10.537], [5.439, 8.671, 7.729], [8.701, 9.446, 10.677], [3.94, 5.146, 5.207], [1.858, 6.798, 5.616], [3.198, 5.033, 9.778], [4.308, 0.776, 5.905], [6.121, 5.785, 10.943], [1.038, 8.023, 11.726], [6.03, 9.64, 8.879], [7.02, 7.79, 5.823], [5.889, 9.826, 12.489], [3.825, 0.876, 11.87], [7.302, 1.797, 8.291], [9.77, 8.702, 9.705], [4.41, 7.724, 5.461], [0.564, 7.515, 6.293], [7.642, 6.31, 13.307], [9.622, 7.086, 5.665], [4.414, 2.258, 5.157], [3.158, 2.032, 10.984], [9.266, 0.43, 11.155], [1.221, 1.483, 8.778], [6.127, 2.892, 8.332], [3.434, 6.524, 5.943], [5.035, 4.813, 11.648], [3.928, 3.719, 7.28], [5.436, 10.142, 5.548], [4.317, 1.161, 7.497], [8.194, 6.815, 6.416], [3.628, 3.622, 5.691], [8.135, 2.38, 7.007], [2.816, 6.142, 12.11], [0.884, 2.815, 6.275], [3.536, 6.479, 7.553], [10.123, 1.511, 8.992], [1.424, 10.497, 6.354], [8.848, 4.271, 8.52], [2.868, 0.084, 5.617], [5.616, 8.594, 6.112], [9.585, 3.362, 10.863], [0.703, 9.109, 6.035], [6.725, 6.844, 12.038], [2.847, 3.384, 11.839], [4.867, 9.958, 9.962], [10.112, 3.799, 6.186], [4.082, 2.467, 9.744], [3.772, 6.419, 9.136], [1.507, 2.741, 7.791], [5.347, 6.504, 9.679], [8.687, 8.712, 12.151], [4.581, 9.945, 11.592], [2.899, 7.582, 9.849], [2.958, 8.708, 19.917], [10.078, 1.303, 20.106], [10.062, 0.686, 22.314], [8.315, 10.07, 22.027], [10.161, 6.194, 20.071], [6.563, 9.748, 23.839], [8.313, 7.346, 21.835], [8.31, 2.096, 21.827], [10.109, 5.216, 18.101], [2.99, 6.222, 20.177], [5.151, 3.071, 15.3], [4.811, 8.6, 23.416], [0.995, 3.809, 18.761], [9.917, 9.81, 16.471], [1.311, 8.602, 23.42], [1.311, 4.823, 22.029], [6.155, 2.838, 17.938], [4.811, 10.07, 22.024], [8.311, 3.347, 23.413], [0.006, 4.237, 16.163], [8.312, 4.821, 22.027], [6.918, 5.406, 16.492], [8.203, 7.628, 19.726], [3.063, 2.055, 23.783], [3.066, 7.306, 23.792], [6.561, 6.232, 20.176], [6.562, 5.935, 22.318], [9.974, 8.76, 19.562], [8.084, 2.153, 19.719], [3.116, 0.908, 20.188], [4.809, 4.822, 22.028], [6.558, 7.307, 23.787], [6.561, 2.055, 23.781], [6.517, 8.73, 19.933], [3.706, 3.024, 17.847], [4.808, 7.347, 21.832], [9.897, 1.821, 17.25], [4.809, 2.096, 21.827], [10.058, 2.054, 23.786], [1.311, 10.071, 22.027], [3.061, 0.686, 22.312], [1.308, 7.349, 21.837], [4.694, 8.712, 18.06], [4.859, 2.349, 19.717], [8.313, 8.599, 23.418], [3.094, 10.043, 18.44], [3.06, 9.748, 23.84], [1.308, 2.098, 21.83], [4.81, 3.347, 23.413], [10.063, 9.746, 23.843], [10.059, 7.304, 23.795], [10.158, 10.402, 18.345], [10.061, 5.937, 22.321], [1.513, 2.202, 19.792], [1.31, 3.349, 23.415], [6.563, 0.684, 22.312], [3.06, 5.937, 22.32], [6.44, 9.992, 18.29], [8.277, 6.186, 18.363], [1.46, 0.8, 18.333], [6.454, 0.937, 20.189], [6.729, 4.794, 18.578], [1.296, 7.519, 19.634], [2.94, 4.755, 18.654], [6.561, 4.495, 23.841], [7.554, 8.442, 17.552], [9.782, 6.776, 16.509], [8.682, 3.778, 18.667], [8.067, 2.892, 15.423], [10.061, 4.494, 23.843], [4.781, 7.42, 19.665], [3.059, 4.495, 23.843], [4.788, 5.698, 18.425], [7.267, 9.206, 13.414], [6.506, 3.541, 20.215], [0.043, 1.546, 14.577], [7.051, 4.886, 13.679], [4.857, 1.812, 16.579], [3.445, 0.827, 16.268], [1.434, 8.761, 17.747], [7.405, 7.527, 14.471], [8.215, 0.471, 18.515], [6.15, 0.598, 16.408], [0.365, 8.215, 16.262], [0.236, 8.664, 14.392], [6.652, 4.117, 15.216], [10.204, 7.713, 12.842], [4.757, 0.737, 18.408], [7.884, 7.053, 16.382], [9.243, 6.207, 13.096], [9.78, 2.671, 15.769], [9.798, 10.298, 14.677], [3.157, 3.521, 20.225], [1.484, 6.177, 18.086], [8.102, 10.499, 14.279]]}, "structure_after_r2SCAN": {"cell_angstrom": [10.5, 10.5, 29.0], "elements": "O Si O O O O Si O O O Si O O Si O O Si Si Si O O Si O O O Si Si O Si O O O Si O O Si Si O O Si O Si O Si O O O O Si Si O O Si O O Si O O Si O O O O O O O Si O O O Si O O O Hf O O O O O Hf O O Hf O O Hf O O O Hf O O O Hf O O O Hf O Hf O O O O O O O O O O O Hf O O Hf Hf Hf O O Hf O O Hf Hf Hf Hf Hf Hf Hf O O O Hf Hf Hf O O O O O O Hf O O Ga O O O Mo O O O O O Ga O Ga Ga O Ga O Mo Ga O O O", "tags": "01001000101100110111010010110011010010011000100000010010000101110110111111221222111211221221211221211122211212222211212222212122211111112111121211111111111111111111111", "positions_angstrom": [[7.891, 5.193, 6.296], [9.27, 1.843, 10.317], [6.822, 0.282, 8.025], [1.609, 0.13, 7.976], [1.768, 1.534, 10.283], [0.536, 1.276, 5.854], [8.693, 3.921, 6.96], [8.406, 7.182, 7.997], [3.524, 8.749, 12.0], [0.491, 7.145, 7.889], [8.917, 4.675, 10.062], [7.756, 1.898, 9.816], [2.058, 3.404, 5.346], [9.74, 7.282, 8.935], [9.763, 6.077, 10.057], [7.272, 9.243, 9.918], [4.563, 2.6, 8.234], [2.505, 7.616, 11.463], [3.429, 4.817, 11.374], [7.404, 4.95, 10.522], [5.439, 8.671, 7.729], [8.692, 9.46, 10.672], [3.94, 5.146, 5.207], [1.858, 6.798, 5.616], [3.156, 5.025, 9.774], [4.308, 0.776, 5.905], [6.095, 5.799, 10.918], [0.996, 7.961, 11.822], [6.03, 9.64, 8.879], [7.02, 7.79, 5.823], [5.815, 9.87, 12.457], [3.766, 0.869, 11.853], [7.302, 1.797, 8.291], [9.766, 8.698, 9.721], [4.41, 7.724, 5.461], [0.564, 7.515, 6.293], [7.504, 6.391, 13.335], [9.622, 7.086, 5.665], [4.414, 2.258, 5.157], [3.136, 2.046, 10.978], [9.271, 0.438, 11.145], [1.221, 1.483, 8.778], [6.127, 2.892, 8.332], [3.434, 6.524, 5.943], [5.033, 4.781, 11.597], [3.928, 3.719, 7.28], [5.436, 10.142, 5.548], [4.317, 1.161, 7.497], [8.194, 6.815, 6.416], [3.628, 3.622, 5.691], [8.135, 2.38, 7.007], [2.838, 6.134, 12.12], [0.884, 2.815, 6.275], [3.536, 6.479, 7.553], [10.117, 1.523, 8.982], [1.424, 10.497, 6.354], [8.848, 4.271, 8.52], [2.868, 0.084, 5.617], [5.616, 8.594, 6.112], [9.566, 3.372, 10.865], [0.703, 9.109, 6.035], [6.644, 6.884, 12.012], [2.836, 3.388, 11.849], [4.842, 9.95, 9.939], [10.112, 3.799, 6.186], [4.069, 2.47, 9.742], [3.719, 6.417, 9.138], [1.507, 2.741, 7.791], [5.294, 6.514, 9.672], [8.632, 8.755, 12.16], [4.519, 9.948, 11.557], [2.81, 7.555, 9.855], [2.533, 8.876, 19.939], [9.622, 1.478, 20.105], [9.605, 0.878, 22.321], [7.858, 10.262, 22.034], [9.73, 6.359, 20.079], [6.106, 9.94, 23.845], [7.856, 7.538, 21.842], [7.853, 2.288, 21.834], [9.676, 5.363, 18.113], [2.543, 6.38, 20.183], [4.794, 3.203, 15.291], [4.355, 8.792, 23.423], [0.57, 3.966, 18.76], [9.543, 9.923, 16.474], [0.854, 8.794, 23.426], [0.854, 5.015, 22.036], [5.761, 2.96, 17.968], [4.354, 10.263, 22.031], [7.854, 3.539, 23.42], [-0.417, 4.374, 16.187], [7.855, 5.013, 22.034], [6.521, 5.53, 16.491], [7.761, 7.8, 19.736], [2.606, 2.247, 23.79], [2.609, 7.498, 23.799], [6.124, 6.407, 20.186], [6.105, 6.127, 22.325], [9.54, 8.915, 19.556], [7.625, 2.319, 19.712], [2.671, 1.087, 20.191], [4.352, 5.015, 22.035], [6.102, 7.499, 23.793], [6.104, 2.247, 23.788], [6.077, 8.901, 19.924], [3.308, 3.202, 17.825], [4.351, 7.539, 21.839], [9.458, 1.967, 17.275], [4.352, 2.288, 21.834], [9.601, 2.246, 23.793], [0.854, 10.264, 22.033], [2.604, 0.878, 22.319], [0.851, 7.541, 21.844], [4.253, 8.87, 18.063], [4.419, 2.508, 19.721], [7.856, 8.791, 23.425], [2.659, 10.21, 18.449], [2.603, 9.94, 23.846], [0.851, 2.291, 21.836], [4.353, 3.539, 23.42], [9.606, 9.938, 23.849], [9.602, 7.496, 23.802], [9.696, 10.56, 18.343], [9.604, 6.129, 22.328], [1.056, 2.364, 19.795], [0.853, 3.542, 23.422], [6.106, 0.876, 22.318], [2.603, 6.13, 22.327], [5.999, 10.141, 18.26], [7.837, 6.345, 18.388], [1.01, 0.941, 18.355], [6.005, 1.109, 20.204], [6.289, 4.965, 18.596], [0.866, 7.679, 19.642], [2.511, 4.918, 18.654], [6.104, 4.688, 23.848], [7.12, 8.589, 17.538], [9.381, 6.924, 16.561], [8.245, 3.944, 18.691], [7.707, 2.971, 15.385], [9.604, 4.687, 23.85], [4.338, 7.599, 19.668], [2.603, 4.688, 23.85], [4.357, 5.877, 18.434], [7.18, 9.279, 13.382], [6.049, 3.72, 20.223], [-0.195, 1.688, 14.64], [6.877, 4.991, 13.722], [4.444, 1.974, 16.589], [3.035, 0.982, 16.295], [1.057, 8.885, 17.769], [7.209, 7.634, 14.457], [7.767, 0.616, 18.533], [5.729, 0.745, 16.408], [0.014, 8.322, 16.307], [0.065, 8.769, 14.449], [6.318, 4.223, 15.216], [10.108, 7.767, 12.902], [4.322, 0.89, 18.417], [7.495, 7.183, 16.402], [9.11, 6.288, 13.176], [9.416, 2.792, 15.77], [9.627, 10.426, 14.68], [2.715, 3.683, 20.208], [1.055, 6.331, 18.093], [7.95, 10.629, 14.212]]}, "run_times": ["melt and quench of 2 cells with the learned potential PET-MAD, 64 runs (167 atoms): 2,276 to 6,122 s each on 4 vCPUs (AMD EPYC, Intel Xeon).", "r²SCAN relaxation, 128 runs (167 atoms): 87 to 890 s each on 16 vCPUs (AMD EPYC, Intel Xeon).", "HSE06 single point, 4 runs (167 atoms): 673 to 1,024 s each on 16 vCPUs (AMD EPYC, Intel Xeon)."]}